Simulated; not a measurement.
{"formula": "Sb2Se3", "space_group": "Pnma", "property": "the optical frequencies, with the atoms that move in each", "method": {"name": "lattice dynamics at Γ, starting from the crystal as relaxed in vdW-DF-cx", "program": "VASP 6.6.1", "run_in": "vdW-DF-cx", "as_run": ["VASP calculated the vibrations at Γ from displacements in vdW-DF-cx, for the relaxed crystal."], "in_general": "The harmonic frequencies at the zone centre of the primitive cell are calculated in the ground state's own method and magnetic order, for a metal or an insulator. They leave out the longitudinal shift, anharmonicity and the rest of the zone, so they can't show that a crystal is stable. Against 15 or more crystals' measurements, r²SCAN's and HSE06's highest frequency was typically 2 or 3% off, more if soft. Our DFT code gives the force constants, or VASP the forces on displaced atoms, from which our own scripts take them. The scripts impose the crystal's symmetry and the acoustic sum rule, and find the modes."}, "notes": ["VASP calculated the vibrations at Γ from displacements in vdW-DF-cx, for the relaxed crystal."], "structure": {"cell": {"a": 11.736, "b": 3.994, "c": 11.387}, "sites": [["Sb", "4c", 0.0204, 0.25, 0.1704], ["Sb", "4c", 0.3494, 0.25, 0.9598], ["Se", "4c", 0.0554, 0.25, 0.6325], ["Se", "4c", 0.2154, 0.25, 0.3013], ["Se", "4c", 0.3708, 0.25, 0.5533]], "relaxed_in": "vdW-DF-cx", "starting_structure": "a measured one from the Crystallography Open Database"}, "values": {"lowest_optical_vibration_at_Γ_in_cm⁻¹": 20, "highest_vibration_at_Γ_without_the_longitudinal_shift_in_cm⁻¹": 213}, "notes_on_the_results": {"notes": ["Optical vibrations at Γ in cm⁻¹, each with the element that has the largest share of its kinetic energy: 20 (55% Sb), 29 (68% Sb), 40 (71% Sb), 43 (59% Sb), 45 (78% Sb), 45 (86% Sb), 47 (82% Sb), 54 (77% Sb), 55 (55% Sb), 55 (77% Sb), 56 (72% Sb), 57 (75% Sb), 59 (56% Sb), 60 (66% Sb), 64 (55% Se), 64 (54% Se), 74 (54% Sb), 76 (54% Sb), 82 (57% Sb), 88 (57% Se), 91 (54% Se), 92 (70% Se), 96 (64% Se), 97 (59% Se), 100 (58% Se), 108 (73% Se), 109 (93% Se), 113 (94% Se), 114 (63% Se), 119 (91% Se), 121 (92% Se), 125 (95% Se), 126 (96% Se), 129 (89% Se), 129 (81% Se), 131 (86% Se), 131 (90% Se), 140 (74% Se), 142 (74% Se), 143 (79% Se), 144 (82% Se), 149 (92% Se), 155 (92% Se), 163 (76% Se), 167 (72% Se), 172 (77% Se), 173 (76% Se), 174 (50% Se), 177 (58% Se), 178 (68% Se), 187 (59% Se), 192 (61% Se), 194 (64% Se), 198 (56% Se), 199 (56% Se), 206 (54% Se), 213 (58% Se). In a polar crystal these are the transverse frequencies.", "Each element's frequency in cm⁻¹, if one of its atoms moved in every primitive cell, all in step, with the other atoms held, as a root mean square over sites and directions: Sb 109 and Se 131. That leaves out the forces between an atom and its own copies, the nearest 4.0 Å away, so an atom that moved alone could be far faster. The root mean square of all the frequencies at Γ, with the three acoustic ones as zero, is 122 cm⁻¹."]}, "run_times": {"this_calculation": ["VASP, vdW-DF-cx forces in one displaced cell for Γ phonons, 40 runs (20 atoms): from 3.9 min (40 k-points) to 24 min (162 k-points) on 16 vCPUs, summing to 7.7 h."]}}